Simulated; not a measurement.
{"formula": "Ba2MnZrO6", "space_group": "Fm-3m", "property": "phonon spectrum", "method": {"name": "harmonic phonons by finite displacements in r²SCAN+U", "program": "The DFT code for the forces and phonopy 4.13 for the interpolation, with our own scripts for the force constants and sums", "known_error": "In our tests of r²SCAN on magnetic insulators, mostly with a U, the highest optical frequency at Γ, without any longitudinal shift, was typically 1% from the measured one and at worst 35% (17 crystals), and the entropy, which lacks the spins' part, up to 22% too low (4)."}, "notes": ["The force constants are from frozen waves at 4 distinct wavevectors, on a superlattice that is at least 11 Å across.", "Its magnetic state has less symmetry than its space group, as has any distortion that comes with it, which can split modes, and where it makes two kinds of one named point, the softer is listed.", "The LO–TO splitting is from Born charges and ε∞ found by perturbation theory with PBEsol+U, on the crystal as relaxed in PBEsol+U, with a U of 3.9 eV on Mn, so the longitudinal modes and the highest frequency are less sure than the rest.", "The sums over the modes are given whether or not the crystal survives to each temperature, and leave out anharmonicity, thermal expansion and the spins' part.", "An instability between the calculated wavevectors could be missed, as could a weak one to a uniform strain.", "The Debye temperature is that of a Debye spectrum with the same mean frequency, and can lie far from the usual one, which rests on the sound waves.", "The dispersion's lines are in the reciprocal axes of the conventional cell, and run from Γ up to the wave that doubles the primitive cell. A point with * is interpolated, which is least sure for the lowest branches, and can make a real mode imaginary. At ζ = 0 the longitudinal modes have their shift for that direction. The moments make some equivalent directions unlike. Each line is only one of those, and its indices don't say which.", "The remaining notes are on the crystal's structure and ground state.", "In our tests on oxides, the gap in r²SCAN with a U missed measured ones by 0.5 eV on average, and was about as often too wide as too narrow.", "r²SCAN+U can choose the wrong magnetic order, or give one to a crystal that really has none."], "caution": "The crystal's structure or ground state is in some doubt; see the notes after the results.", "structure": {"cell": {"a": 8.082}, "sites": [["Ba", "8c", 0.25, 0.25, 0.25], ["Mn", "4a", 0, 0, 0], ["Zr", "4b", 0.5, 0.5, 0.5], ["O", "24e", 0.2398, 0, 0]], "relaxed_in": "r²SCAN+U (U = 1.7 eV on Mn)", "starting_structure": "a calculated one from the Alexandria database"}, "values": {"has_imaginary_modes": false, "highest_frequency_cm-1": 742, "optical_frequencies_at_gamma_cm-1": [131, 131, 131, 160, 160, 160, 174, 174, 174, 246, 248, 248, 305, 305, 306, 377, 377, 377, 407, 407, 407, 473, 473, 474, 505, 505, 742], "frequencies_at_zone_boundary_cm-1": {"L": [97, 97, 108, 111, 111, 120, 202, 202, 214, 214, 231, 235, 272, 272, 272, 273, 346, 346, 379, 379, 394, 394, 447, 472, 491, 491, 493, 493, 697, 724], "X": [104, 104, 105, 107, 107, 155, 167, 167, 188, 196, 255, 259, 260, 296, 298, 301, 301, 332, 353, 353, 412, 415, 415, 453, 453, 454, 495, 515, 668, 714]}, "dispersion_cm-1": {"(ζ, 0, 0)": {"ζ = 0": [0, 0, 0, 131, 131, 131, 160, 160, 164, 174, 174, 174, 246, 248, 305, 305, 306, 335, 377, 377, 407, 407, 407, 443, 473, 473, 505, 505, 645, 742], "ζ = 1/2*": [79, 79, 116, 118, 120, 120, 166, 166, 185, 194, 221, 221, 264, 266, 274, 313, 313, 319, 364, 364, 415, 416, 431, 463, 470, 470, 475, 518, 671, 735], "ζ = 1": [104, 104, 105, 107, 107, 155, 167, 167, 188, 196, 255, 259, 260, 296, 298, 301, 301, 332, 353, 353, 412, 415, 415, 453, 453, 454, 495, 515, 668, 714]}, "(ζ, ζ, 0)": {"ζ = 0": [0, 0, 0, 131, 131, 131, 160, 160, 164, 174, 174, 174, 247, 248, 305, 305, 306, 335, 377, 377, 407, 407, 407, 443, 473, 473, 505, 505, 644, 742], "ζ = 1/2*": [84, 93, 107, 117, 119, 129, 179, 202, 211, 214, 226, 226, 260, 269, 281, 301, 322, 349, 367, 387, 390, 395, 457, 465, 467, 481, 489, 501, 687, 724], "ζ = 1": [104, 104, 105, 107, 107, 155, 167, 167, 188, 196, 255, 259, 260, 296, 298, 301, 301, 332, 353, 353, 412, 415, 415, 453, 453, 454, 495, 515, 668, 714]}, "(ζ, ζ, ζ)": {"ζ = 0": [0, 0, 0, 131, 131, 131, 160, 160, 165, 174, 174, 174, 246, 248, 305, 305, 306, 335, 377, 377, 407, 407, 407, 443, 473, 474, 505, 505, 645, 742], "ζ = 1/4*": [65, 65, 108, 118, 124, 124, 175, 176, 176, 198, 200, 200, 262, 264, 294, 315, 323, 324, 373, 373, 405, 405, 428, 459, 477, 477, 505, 505, 664, 740], "ζ = 1/2": [97, 97, 108, 111, 111, 120, 202, 202, 214, 214, 231, 235, 272, 272, 272, 273, 346, 346, 379, 379, 394, 394, 447, 472, 491, 491, 493, 493, 697, 724]}}, "density_of_states": {"bin_width_cm-1": 40, "percent_of_modes": [0, 1, 14, 4, 8, 10, 9, 8, 7, 8, 5, 12, 7, 0, 0, 0, 1, 4, 2]}, "mean_frequency_cm-1": 315, "mean_frequency_by_element_cm-1": {"Ba": 120, "Mn": 322, "Zr": 225, "O": 394}, "debye_temperature_of_the_mean_frequency_K": 604, "widest_gap_cm-1": 125, "branch_groups": [{"branches": 28, "range_cm-1": [0, 519], "kinetic_energy_percent": {"O": 57, "Ba": 21, "Zr": 11, "Mn": 11}}, {"branches": 2, "range_cm-1": [644, 742], "kinetic_energy_percent": {"O": 95}}], "zero_point_energy_meV_per_atom": 58.6, "vibrational_free_energy_meV_per_atom": {"50 K": 58, "100 K": 57, "200 K": 47, "298 K": 29, "600 K": -63, "1000 K": -242}, "vibrational_entropy_J_per_K_mol_atoms": {"50 K": 1.2, "100 K": 5.0, "200 K": 13.7, "298 K": 21.1, "600 K": 36.6, "1000 K": 48.8}, "isochoric_heat_capacity_J_per_K_mol_atoms": {"50 K": 3.0, "100 K": 8.6, "200 K": 16.5, "298 K": 20.2, "600 K": 23.5, "1000 K": 24.4}, "isochoric_specific_heat_at_298_K_J_per_g_K": 0.39, "mean_on_site_force_constant_N_per_m": {"Ba": 132, "Mn": 377, "Zr": 320, "O": 166}, "rms_displacement_along_one_axis_at_298_K_Å": {"Ba": 0.068, "Mn": 0.051, "Zr": 0.054, "O": 0.074}, "rms_displacement_along_one_axis_at_0_K_Å": {"Ba": 0.033, "Mn": 0.034, "Zr": 0.031, "O": 0.056}}, "ground_state": {"method": "r²SCAN+U", "program": "dft", "energy_above_hull_meV_per_atom": 37, "magnetic_order": "antiferromagnetic"}, "notes_on_the_results": {"notes": ["The optical frequencies at Γ are without the shift of the longitudinal modes, which takes none above the highest.", "The zone's boundary is listed only where a wave doubles the cell. The softest mode there has 83% of its kinetic energy on Ba and 14% on Zr, and moves the atoms mostly across the wavevector. Ba moves furthest.", "The forces are those of its calculated antiferromagnetic order at 0 K.", "The remaining notes are on the crystal's structure and ground state.", "In rougher runs, whose k-points may differ, another magnetic order lies only 1.0 meV per Mn above the one that is given, and has a gap in r²SCAN+U that is about 0.5 eV narrower."]}, "run_times": {"this_property": ["r²SCAN+U single point (20 atoms, 108 k-points, spin-polarised): 35 s on 4 vCPUs (AMD EPYC).", "r²SCAN+U single point, 34 runs (spin-polarised): from 25 s (20 atoms, 108 k-points) to 87 s (40 atoms, 54 k-points) on 16 vCPUs (AMD EPYC), summing to 28 min.", "PBEsol+U single point, 2 runs (20 atoms, spin-polarised): 10 s (32 k-points) and 32 s (196 k-points) on 4 vCPUs (AMD EPYC).", "PBEsol+U relaxation (20 atoms, 32 k-points, spin-polarised, 5 steps): 17 s on 4 vCPUs (AMD EPYC).", "PBEsol+U single point with band energies, 2 runs (20 atoms, 196 k-points, spin-polarised): 11 s (bands at 10 k-points) and 14 s (bands at 46 k-points) on 16 vCPUs (AMD EPYC).", "PBEsol+U DFPT permittivity and Born charges with their ground state (20 atoms, 64 k-points, further k-points of its own for the field's response, spin-polarised): 81 s on 16 vCPUs (AMD EPYC).", "phonopy, phonon spectrum and thermal properties from given force constants (10 atoms): 6 s on 4 vCPUs (AMD EPYC).", "phonopy, phonon density of states from given force constants (10 atoms): 4 s on 4 vCPUs (AMD EPYC).", "phonopy, phonon dispersion from given force constants (10 atoms): 2 s on 4 vCPUs (AMD EPYC).", "Together these used 8.0 vCPU-hours."]}}